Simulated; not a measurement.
{"formula": "MnCr(PO4)2", "space_group": "P1", "property": "refractive index and optical absorption", "method": {"name": "r²SCAN+U by independent particles, moved to HSE06's gap, without excitons, local fields, phonons or spin–orbit coupling", "program": "dft", "known_error": "We have no test on magnets, and in our tests on 54 other crystals with direct gaps over 1.2 eV, it missed the refractive index measured below the gap by 3% on average."}, "notes": ["The onsets share the error of HSE06's gap. In our tests on 44 magnetic insulators of 3d metals, HSE06 missed the measured gap, mostly an edge of absorption, by 0.7 eV on average, and was usually too wide.", "The remaining notes are on the crystal's structure and ground state.", "In our tests on oxides, the gap in r²SCAN with a U missed measured ones by 0.5 eV on average, and was about as often too wide as too narrow.", "r²SCAN+U can choose the wrong magnetic order, or give one to a crystal that really has none.", "With a U, an order of the d orbitals can distort a crystal far more than it really does."], "caution": "Some of these results are doubtful; see the notes after them.", "values": {"refractive_index_at_long_wavelengths": 1.85, "electronic_permittivity": 3.44, "refractive_index_at_589_nm": 1.92, "refractive_index_at_589_nm_by_polarisation": {"at 48° from c": 1.89, "at 58° from c": 1.91, "at 24° from b": 1.97}, "birefringence_at_long_wavelengths": 0.071, "birefringence_at_589_nm": 0.084, "abbe_number": 12, "onset_of_direct_absorption_at_1_per_μm_eV": 2.82, "onset_above_band_gap_eV": 0.06, "onset_of_direct_absorption_at_10_per_μm_eV": 3.16, "direct_absorption_at_589_nm_per_μm": 0, "efficiency_of_an_ideal_solar_cell_0.5_μm_thick_by_direct_absorption_percent": 6.6}, "structure": {"cell": {"a": 8.191, "b": 8.252, "c": 8.415, "alpha": 61.4, "beta": 62.13, "gamma": 62.13}, "sites": [["Mn", "1a", 0, 0, 0], ["Mn", "1a", 0.207, 0.215, 0.215], ["Mn", "1a", 0.4902, 0.5081, 0.5018], ["Cr", "1a", 0.3485, 0.3594, 0.36], ["Cr", "1a", 0.7061, 0.7172, 0.7204], ["Cr", "1a", 0.8475, 0.8628, 0.8583], ["P", "1a", 0.0973, 0.8116, 0.4099], ["P", "1a", 0.2996, 0.6099, 0.9108], ["P", "1a", 0.4006, 0.1125, 0.8062], ["P", "1a", 0.5992, 0.9058, 0.313], ["P", "1a", 0.8075, 0.3995, 0.1053], ["P", "1a", 0.8895, 0.3194, 0.6088], ["O", "1a", 0.0222, 0.843, 0.2634], ["O", "1a", 0.0928, 0.7722, 0.9291], ["O", "1a", 0.0974, 0.3068, 0.465], ["O", "1a", 0.1679, 0.9723, 0.3666], ["O", "1a", 0.2451, 0.0401, 0.8396], ["O", "1a", 0.261, 0.6071, 0.4236], ["O", "1a", 0.2798, 0.4518, 0.1164], ["O", "1a", 0.328, 0.5458, 0.7591], ["O", "1a", 0.3653, 0.1812, 0.9572], ["O", "1a", 0.4194, 0.2686, 0.6003], ["O", "1a", 0.4385, 0.112, 0.2978], ["O", "1a", 0.4571, 0.6787, 0.8769], ["O", "1a", 0.5257, 0.7519, 0.3451], ["O", "1a", 0.6018, 0.4102, 0.2504], ["O", "1a", 0.6069, 0.9534, 0.7895], ["O", "1a", 0.6632, 0.8633, 0.4732], ["O", "1a", 0.7396, 0.3699, 0.5208], ["O", "1a", 0.7524, 0.9271, 0.1089], ["O", "1a", 0.7914, 0.608, 0.9514], ["O", "1a", 0.837, 0.4683, 0.6933], ["O", "1a", 0.8642, 0.2426, 0.0275], ["O", "1a", 0.8987, 0.1111, 0.7564], ["O", "1a", 0.9474, 0.7917, 0.6155], ["O", "1a", 0.9601, 0.3629, 0.1823]], "relaxed_in": "r²SCAN+U (U = 1.7 eV on Mn and 1 eV on Cr)", "starting_structure": "a calculated one from the Alexandria database"}, "ground_state": {"method": "r²SCAN+U", "program": "dft", "energy_above_hull_meV_per_atom": 79, "magnetic_order": "antiferromagnetic"}, "notes_on_the_results": {"notes": ["Every transition is moved up by 1.58 eV, which makes the least direct gap 2.77 eV, as in HSE06. That is also its band gap.", "The transition across r²SCAN+U's least direct gap is forbidden or nearly so: its Kane energy 2|p|²/m is under 0.01 eV. No transition at that point up to 3.0 eV higher has a mean Kane energy of 1 eV.", "Some polarisation reaches 1 per μm at 2.77 eV, and at 3.30 eV all of them do, a spread of 0.53 eV. The first polarisation lies at 37° from b and the last at 41° from a, 82° apart.", "Up to 10 eV, the mean ε₂, smoothed by 0.1 eV, has peaks of 1.3 at 3.2 eV and 2.7 at 7.0 eV.", "Sunlight (AM1.5G) offers 3.4 mA/cm² above the band gap of 2.77 eV, of which a film 500 nm thick on a mirror, with no reflection at its front, absorbs 2.9. With only the radiative loss of a perfect absorber with that gap, a film's efficiency would be 6.6%. That is as uncertain as the absorption near the edge.", "The shift exceeds the gap that it corrects, so the strength of the absorption near the edge is uncertain. Where that absorption is strong, the index is uncertain too, even at long wavelengths. In a magnet one shift for all transitions is crude, and those within an ion's own shell, which colour many such crystals, are missing.", "The remaining notes are on the crystal's structure and ground state.", "The crystal's relaxation began in space group R3 with 36 atoms in the primitive cell, and didn't keep that symmetry.", "Another structure of this formula, one from the Materials Project in space group P2_1/m, lies 53 meV per atom below the crystal."]}, "run_times": {"this_property": ["HSE06 single point with band energies (72 atoms, 8 k-points, bands at 4 k-points, spin-polarised): 4.0 min on 32 vCPUs (Intel Xeon).", "r²SCAN+U single point with independent-particle optics (72 atoms, 72 k-points, 36-point k-mesh for the optics, 512 bands, k·p interpolation between the k-points, spin-polarised): 4.8 min on 32 vCPUs (AMD EPYC).", "r²SCAN+U single point with independent-particle optics (72 atoms, 72 k-points, 1 k-point for the optics, 148 empty bands, spin-polarised): 23 min on 16 vCPUs (AMD EPYC).", "Together these used 11 vCPU-hours."]}}